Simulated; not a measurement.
{"material": "amorphous Ta₀.₉La₀.₁O₂.₄ on Si", "family": "amorphous insulators on silicon, germanium and other cubic channels", "design": {"channel": "Si", "host": "Ta", "guest": "La", "share": 0.1, "nitrogen": 0}, "what": "one cell of amorphous Ta₀.₉La₀.₁O₂.₄", "formula": "La3Ta27O72", "method": "Quenched from the melt with the learned potential PET-MAD, which also gave the vibrations, and relaxed with its cell in r²SCAN (our DFT code). The gap with vibrations is from one snapshot, so its difference from the gap at rest is noisy. A gap is at Γ. It passes over one filled level for every 20 anions, and up to as many empty ones that are spread over fewer than ten atoms. The optical permittivity is from r²SCAN in VASP.", "check_against_measurements": {"summary": "This method failed its check, against internal photoemission from one group on 12 channels and photoemission from seven groups on silicon. Between channels, a change in the insulator's conduction edge over the channel's valence edge was 0.68 eV off (root mean square), where 0.5 was allowed and predicting no change gives 0.70. A change of insulator was 0.69 eV off for electrons, against 0.64, and 0.87 for holes, against 0.92. Without silica, both were about twice as far off as predicting no change. Against internal photoemission, the conduction edges of insulators other than silica lay 0.5 eV too low on silicon, on average, and 0.5 eV too high on germanium. Barriers for holes were 0.7 eV too high on average, and Al₂O₃'s and HfO₂'s on silicon 0.9 to 2.3 eV too high. Nine of the alloy channels weren't compared, SiGe among them. The channel's gap, which the barrier for electrons subtracts, is unchecked, as are the density, the permittivity and the bonds.", "properties": {}}, "caveats": ["By our own rule, a cell is partly crystallised if its cations' strongest Bragg peak is over half a perfect crystal's. Glassy ones have 0.15 to 0.4 of it, and some lie between.", "The hybrid's gaps of these glasses can miss those of real films by about 2 eV either way. Silica's is 9.9 eV against a measured 8.9 (Afanas'ev and Stesmans, 2000)."], "quench_ps": 14.1, "partly_crystallised": false, "density_g_cm3": 6.761, "optical_permittivity_zz": 3.887, "gap_ev": {"r2scan": 4.005, "hse06": 5.079, "dielectric_dependent_pbe0": 5.917, "dielectric_dependent_pbe0_with_vibrations": 5.762}, "cations": {"La": {"anions_around": 8.0, "median_bond_angstrom": 2.567}, "Ta": {"anions_around": 5.481, "median_bond_angstrom": 1.956}}, "largest_force_left_ev_angstrom": 0.03, "structure_from_learned_potential": {"lattice_angstrom": [[11.617, 0.0, 0.0], [0.0, 11.617, 0.0], [0.0, 0.0, 11.617]], "sites_fractional": [["La", 0.9001, 0.819, 0.8388], ["O", 0.5321, 0.3118, 0.6498], ["Ta", 0.1177, 0.0751, 0.245], ["O", 0.6192, 0.989, 0.1107], ["Ta", 0.4054, 0.5891, 0.2702], ["O", 0.8449, 0.8501, 0.4785], ["O", 0.7154, 0.3645, 0.5127], ["Ta", 0.8589, 0.9889, 0.3957], ["O", 0.4585, 0.1963, 0.0131], ["O", 0.2339, 0.1462, 0.5758], ["O", 0.2297, 0.1425, 0.9138], ["Ta", 0.716, 0.8505, 0.1324], ["O", 0.2521, 0.6355, 0.2599], ["O", 0.1765, 0.4551, 0.6588], ["O", 0.6693, 0.5213, 0.986], ["Ta", 0.8507, 0.2014, 0.9049], ["Ta", 0.3087, 0.2744, 0.9676], ["Ta", 0.3896, 0.7689, 0.0357], ["La", 0.5314, 0.36, 0.4001], ["Ta", 0.0185, 0.4114, 0.646], ["O", 0.7274, 0.6867, 0.1797], ["O", 0.009, 0.7704, 0.6199], ["O", 0.1815, 0.4597, 0.3976], ["O", 0.8278, 0.2482, 0.7536], ["O", 0.062, 0.7301, 0.4005], ["O", 0.4581, 0.7442, 0.2849], ["O", 0.226, 0.8183, 0.6878], ["O", 0.0117, 0.2261, 0.9097], ["O", 0.0321, 0.6774, 0.1522], ["Ta", 0.2937, 0.5049, 0.5326], ["O", 0.3253, 0.2862, 0.7565], ["O", 0.6074, 0.2191, 0.266], ["Ta", 0.0842, 0.6188, 0.2841], ["Ta", 0.852, 0.4608, 0.4262], ["O", 0.9064, 0.0444, 0.9208], ["O", 0.392, 0.5092, 0.6643], ["O", 0.126, 0.2268, 0.3047], ["Ta", 0.6103, 0.6062, 0.1059], ["Ta", 0.3748, 0.2162, 0.6192], ["O", 0.8757, 0.6195, 0.9275], ["Ta", 0.0801, 0.0706, 0.9182], ["O", 0.1376, 0.9136, 0.9096], ["O", 0.2364, 0.7227, 0.0226], ["Ta", 0.8029, 0.4873, 0.8793], ["O", 0.483, 0.179, 0.4723], ["O", 0.7814, 0.3826, 0.2897], ["O", 0.9408, 0.351, 0.5077], ["O", 0.2654, 0.6085, 0.8409], ["O", 0.0709, 0.7071, 0.8471], ["Ta", 0.2077, 0.3674, 0.2607], ["O", 0.013, 0.9815, 0.3158], ["O", 0.7401, 0.1909, 0.0577], ["O", 0.1226, 0.4651, 0.1721], ["O", 0.7083, 0.0476, 0.4311], ["O", 0.2766, 0.8308, 0.4173], ["Ta", 0.3717, 0.8881, 0.3081], ["O", 0.4327, 0.6104, 0.0932], ["O", 0.3734, 0.8915, 0.1366], ["O", 0.9537, 0.5506, 0.5603], ["Ta", 0.7526, 0.2386, 0.2187], ["Ta", 0.1499, 0.7997, 0.5363], ["O", 0.0556, 0.0377, 0.7481], ["O", 0.4602, 0.0837, 0.6647], ["O", 0.7981, 0.7052, 0.6929], ["O", 0.1963, 0.3921, 0.9115], ["O", 0.8443, 0.3631, 0.9705], ["O", 0.0538, 0.2546, 0.6628], ["O", 0.9393, 0.0829, 0.5125], ["Ta", 0.3133, 0.4615, 0.8013], ["O", 0.8177, 0.8512, 0.0199], ["Ta", 0.5679, 0.0433, 0.5069], ["La", 0.0837, 0.5647, 0.9836], ["O", 0.9485, 0.4564, 0.7826], ["Ta", 0.586, 0.1017, 0.9992], ["O", 0.7083, 0.4421, 0.7521], ["Ta", 0.6883, 0.3038, 0.6594], ["O", 0.5657, 0.5197, 0.2388], ["O", 0.6715, 0.1317, 0.6361], ["O", 0.4218, 0.5495, 0.43], ["Ta", 0.2155, 0.7812, 0.8434], ["O", 0.1262, 0.9587, 0.5262], ["O", 0.7731, 0.6006, 0.4576], ["Ta", 0.6174, 0.0131, 0.7513], ["O", 0.7395, 0.9266, 0.7854], ["O", 0.5267, 0.9964, 0.8926], ["O", 0.2288, 0.6492, 0.5392], ["O", 0.5728, 0.7641, 0.0509], ["O", 0.3485, 0.3431, 0.5064], ["O", 0.0838, 0.0679, 0.0899], ["O", 0.2546, 0.2774, 0.1164], ["Ta", 0.8693, 0.7023, 0.5574], ["O", 0.364, 0.4153, 0.258], ["O", 0.4115, 0.4078, 0.9181], ["Ta", 0.0757, 0.0995, 0.6038], ["O", 0.6747, 0.1459, 0.8636], ["O", 0.5869, 0.9212, 0.6143], ["O", 0.8518, 0.1388, 0.285], ["O", 0.4878, 0.9625, 0.3851], ["O", 0.2606, 0.0161, 0.276], ["O", 0.9591, 0.5187, 0.3234], ["O", 0.7935, 0.9096, 0.2588], ["O", 0.3817, 0.8142, 0.8837]]}, "structure_after_r2scan": {"lattice_angstrom": [[11.622, 0.058, -0.187], [0.058, 11.773, -0.176], [-0.187, -0.176, 11.591]], "sites_fractional": [["La", 0.9015, 0.817, 0.8377], ["O", 0.5337, 0.3133, 0.6436], ["Ta", 0.1197, 0.0753, 0.2478], ["O", 0.6157, 0.9897, 0.1056], ["Ta", 0.4052, 0.5881, 0.2759], ["O", 0.8525, 0.8538, 0.4719], ["O", 0.715, 0.3696, 0.5133], ["Ta", 0.8619, 0.9904, 0.3917], ["O", 0.4579, 0.1916, 0.0027], ["O", 0.233, 0.1463, 0.5681], ["O", 0.2276, 0.1408, 0.9085], ["Ta", 0.7111, 0.851, 0.1276], ["O", 0.2502, 0.6318, 0.2613], ["O", 0.1772, 0.4573, 0.6568], ["O", 0.6683, 0.5232, 0.9894], ["Ta", 0.8486, 0.2038, 0.9105], ["Ta", 0.3079, 0.2727, 0.9606], ["Ta", 0.3821, 0.7647, 0.0454], ["La", 0.5292, 0.3577, 0.3984], ["Ta", 0.0189, 0.4124, 0.6519], ["O", 0.726, 0.6919, 0.1798], ["O", 0.0112, 0.7688, 0.6224], ["O", 0.1834, 0.463, 0.3927], ["O", 0.8261, 0.2527, 0.7605], ["O", 0.0601, 0.7226, 0.4049], ["O", 0.4538, 0.7416, 0.2924], ["O", 0.2267, 0.8126, 0.6947], ["O", 0.0106, 0.2261, 0.9271], ["O", 0.0277, 0.6656, 0.1557], ["Ta", 0.2932, 0.5046, 0.5342], ["O", 0.33, 0.2847, 0.7518], ["O", 0.6102, 0.2182, 0.2644], ["Ta", 0.0842, 0.6103, 0.288], ["Ta", 0.8534, 0.4621, 0.4282], ["O", 0.9066, 0.0473, 0.9206], ["O", 0.3933, 0.505, 0.6684], ["O", 0.1294, 0.2296, 0.2979], ["Ta", 0.6074, 0.6064, 0.1111], ["Ta", 0.3745, 0.2174, 0.611], ["O", 0.874, 0.6175, 0.9274], ["Ta", 0.0777, 0.0718, 0.9194], ["O", 0.124, 0.9087, 0.9058], ["O", 0.2278, 0.721, 0.0266], ["Ta", 0.8004, 0.485, 0.8856], ["O", 0.4802, 0.1793, 0.464], ["O", 0.7813, 0.3814, 0.2909], ["O", 0.9394, 0.3517, 0.513], ["O", 0.2694, 0.6062, 0.8461], ["O", 0.0697, 0.6984, 0.8435], ["Ta", 0.2102, 0.3658, 0.2555], ["O", 0.0153, 0.9851, 0.3158], ["O", 0.7408, 0.188, 0.0567], ["O", 0.1211, 0.4593, 0.1675], ["O", 0.7108, 0.0482, 0.4248], ["O", 0.2733, 0.8314, 0.4245], ["Ta", 0.3665, 0.8853, 0.3163], ["O", 0.4288, 0.6084, 0.0982], ["O", 0.3625, 0.8876, 0.1462], ["O", 0.9493, 0.5506, 0.5671], ["Ta", 0.7544, 0.2377, 0.2196], ["Ta", 0.1508, 0.7982, 0.5413], ["O", 0.0563, 0.0473, 0.7497], ["O", 0.4655, 0.0889, 0.6547], ["O", 0.7962, 0.718, 0.6818], ["O", 0.197, 0.3894, 0.9029], ["O", 0.8424, 0.3647, 0.9791], ["O", 0.0586, 0.2584, 0.6675], ["O", 0.9412, 0.0879, 0.512], ["Ta", 0.316, 0.4606, 0.8031], ["O", 0.8032, 0.8495, 0.0097], ["Ta", 0.5722, 0.049, 0.5011], ["La", 0.0828, 0.5612, 0.9817], ["O", 0.9489, 0.454, 0.79], ["Ta", 0.5872, 0.0998, 0.993], ["O", 0.7057, 0.4461, 0.7533], ["Ta", 0.6895, 0.3084, 0.6573], ["O", 0.5669, 0.5238, 0.2437], ["O", 0.676, 0.1376, 0.6308], ["O", 0.4219, 0.5466, 0.4347], ["Ta", 0.2096, 0.7784, 0.8489], ["O", 0.123, 0.9547, 0.5379], ["O", 0.7758, 0.6039, 0.4499], ["Ta", 0.627, 0.0179, 0.7432], ["O", 0.7552, 0.9393, 0.7724], ["O", 0.5376, 0.9926, 0.8796], ["O", 0.2337, 0.6491, 0.5404], ["O", 0.5638, 0.7621, 0.0578], ["O", 0.3451, 0.3423, 0.5015], ["O", 0.0946, 0.0622, 0.0904], ["O", 0.2592, 0.2792, 0.11], ["Ta", 0.8714, 0.7072, 0.551], ["O", 0.366, 0.4157, 0.2574], ["O", 0.4122, 0.4051, 0.9216], ["Ta", 0.0773, 0.103, 0.6052], ["O", 0.6748, 0.1487, 0.8613], ["O", 0.5935, 0.9277, 0.6039], ["O", 0.854, 0.1396, 0.2873], ["O", 0.4885, 0.9604, 0.3844], ["O", 0.2608, 0.0171, 0.289], ["O", 0.9623, 0.5103, 0.3276], ["O", 0.7971, 0.9135, 0.251], ["O", 0.3738, 0.8147, 0.8966]]}, "run_times": ["r²SCAN and HSE06 on the channel's crystal in our DFT code (8 atoms): 26 s on 16 vCPUs (Intel Xeon).", "melt, quench and vibrations of the glass with PET-MAD, 6 runs (102 atoms): 1,970 to 2,643 s each on 4 vCPUs (AMD EPYC).", "r²SCAN relaxation of the glass in our DFT code, 6 runs (102 atoms): 142 to 890 s each on 16 vCPUs (AMD EPYC, Intel Xeon).", "levels of the glass in our DFT code, once with HSE06 and twice with dielectric-dependent PBE0, 6 runs (102 atoms): 246 to 553 s each on 16 vCPUs (AMD EPYC).", "melt and quench of the insulator on the channel with PET-MAD, 10 runs (206 atoms): 891 to 1,404 s each on 16 vCPUs (AMD EPYC).", "r²SCAN relaxation of the stack in our DFT code, 10 runs (206 atoms): 92 to 307 s each on 16 vCPUs (AMD EPYC, Intel Xeon)."]}